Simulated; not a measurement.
{"formula": "Ba2Cu2AmNbO8", "space_group": "P4/mmm", "property": "orbital make-up of the electronic states", "method": {"name": "r²SCAN+U (U = 3 eV on Cu), with Löwdin's projections of the states", "program": "our DFT code", "known_error": "In our tests on eleven compounds of Cr to Ni, VASP's U, which acts on other orbitals than our DFT code's, gave the d states 1 to 9 points more of the valence edge, in one made the lowest empty state another band's, and moved the d states' centre up by up to 0.4 eV and the anion's p down by up to 0.6 in the five where those were compared, while another choice of orbitals often changes a share by 10 to 60% of itself."}, "notes": ["Our DFT code projects the states on free atoms' orbitals, made orthogonal by Löwdin's method, and our own script averages over energy, so counts and shares are approximate.", "A shell's centre is the mean energy of the middle 80% of its filled states, over all its element's atoms, and its marks are the means around their 10% and 90% points. Its count includes its share of the bonds, so a formally empty shell has one too.", "What a shell has below the lowest energy that is counted, as in the 2s bands of N, O and F, is left out, so its count can be short.", "Energies are from the valence-band top, and states are counted down to −12 eV, or −17 for Ba 5p. A shell may have gaps between its marks, so its centre is a mean and needn't be a level. Weight in a distant band can pull a mark far out, and the centre too.", "The U lowers the filled states of the shell that it acts on and raises the empty ones, so these figures depend on its size.", "In reality the 5f states of Am are much changed by spin–orbit coupling and by correlation, which are left out, so their figures are only a rough guide.", "The shares of the highest filled and the lowest empty state are means over any states that are degenerate with them. Those within 0.3 eV can differ, since a flatter band nearby can outweigh that state.", "The rest of the states lies in shells that aren't named, such as most elements' outer s, or in no orbital, as between the atoms. Most metals' empty p shells aren't projected on, so their neighbours' counts and shares take in part of that weight.", "The empty d shell of Ba is projected on for the shares, and not for the counts.", "The d shells of Ba and Am are wide enough to take in part of the neighbours' states, so their weight in the filled states can be too high.", "These states are calculated without spin–orbit coupling, which would split Ba 5p.", "The remaining notes are on the crystal's structure and ground state.", "Nearly all the compounds of Am from which the hull is built are copies of like elements' compounds, so a missing competing phase is likelier than usual.", "A partly filled 5f shell has several states in r²SCAN, and a calculation can end in one that is up to 0.1 eV per atom above the lowest, with another gap and another ranking of the magnetic orders. In our tests against measurement, r²SCAN bound trivalent americium too weakly, by about 0.8 eV for each Am atom, and tetravalent by 0.4. So it can make americium divalent where it really isn't.", "The ground state's moments on americium are the spins alone, without the orbital moments that spin–orbit coupling brings. In trivalent americium, the usual kind, the orbital moment cancels the spin, so americium may really have no moment.", "r²SCAN puts the filled 5f levels of americium too high and the empty ones too low, so the real gap may be much wider than r²SCAN's, as it was by 1.5 to 2 eV in our tests of three dioxides.", "With spin–orbit coupling a gap in r²SCAN+U is usually too narrow, so it needn't be nearer the real one than the gap without.", "r²SCAN+U can choose the wrong magnetic order, or give one to a crystal that really has none."], "caution": "The crystal's structure or ground state is in some doubt; see the notes after the results.", "structure": {"cell": {"a": 3.963, "c": 11.927}, "sites": [["Ba", "2g", 0, 0, 0.3037], ["Cu", "2h", 0.5, 0.5, 0.1381], ["Am", "1a", 0, 0, 0], ["Nb", "1d", 0.5, 0.5, 0.5], ["O", "2e", 0, 0.5, 0.5], ["O", "2h", 0.5, 0.5, 0.3356], ["O", "4i", 0, 0.5, 0.1233]], "relaxed_in": "r²SCAN+U (U = 3 eV on Cu)", "starting_structure": "a guess, made by putting other elements into another crystal's structure, with its cell estimated from like compounds, by learned potentials and a fit to DFT's volumes"}, "values": {"filled_shells": {"Ba 5p": {"electrons_per_atom": 5.9, "centre_eV": -12.35, "lower_mark_eV": -12.6, "upper_mark_eV": -11.2}, "Cu 3d": {"electrons_per_atom": 9.3, "centre_eV": -4.5, "lower_mark_eV": -6.2, "upper_mark_eV": -2.4}, "Am 6d": {"electrons_per_atom": 1.2, "centre_eV": -4.35, "lower_mark_eV": -6.5, "upper_mark_eV": -2.6}, "Am 5f": {"electrons_per_atom": 6.2, "centre_eV": -0.72, "lower_mark_eV": -2.5, "upper_mark_eV": -0.1}, "Nb 4d": {"electrons_per_atom": 2.5, "centre_eV": -5.45, "lower_mark_eV": -7.0, "upper_mark_eV": -3.7}, "O 2p": {"electrons_per_atom": 5.0, "centre_eV": -3.73, "lower_mark_eV": -6.1, "upper_mark_eV": -2.1}}, "shares_within_0.3_eV_of_the_valence_band_top_percent": {"Am 5f": 84, "O 2p": 11, "Cu 3d": 3, "Ba 5d": 1, "the rest": 2}, "shares_within_0.3_eV_of_the_conduction_band_bottom_percent": {"Cu 3d": 46, "Am 5f": 17, "O 2p": 17, "Nb 4d": 10, "the rest": 9}, "shares_of_the_highest_filled_state_percent": {"Am 5f": 77, "O 2p": 20, "Cu 3d": 1, "the rest": 2}, "shares_of_the_lowest_empty_state_percent": {"Cu 3d": 70, "O 2p": 16, "Am 6d": 1, "the rest": 12}}, "ground_state": {"method": "r²SCAN+U", "program": "our DFT code", "energy_above_hull_meV_per_atom": 23, "magnetic_order": "antiferromagnetic"}, "notes_on_the_results": {"notes": ["The highest energy at which Ba 5p holds most of the states is −11.99 eV, and the next band begins 4.35 eV above that.", "The remaining notes are on the crystal's structure and ground state.", "The electrons with a U may settle in several states, and this is the lowest that a search found in this cell."]}, "run_times": {"this_property": ["Our DFT code, r²SCAN+U single point with density of states, 2 runs (28 atoms, 75 k-points, 500-point k-mesh for the density of states, spin-polarised): 85 s to 3.2 min each on 16 vCPUs.", "Of these, the runs added for the analysis of the shells (methods run: r²SCAN+U) used 52 vCPU-minutes.", "Of these, the runs added for the analysis of the band edges (methods run: r²SCAN+U) used 23 vCPU-minutes.", "A calculation may also rest on runs that weren't added for it."]}}